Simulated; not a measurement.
{"formula": "Ce2InGe2", "space_group": "P4/mbm", "property": "magnetic ground state among collinear orders", "method": {"name": "r²SCAN", "program": "dft", "known_error": "On compounds of Ce, Yb and the actinides in our tests, it told rightly whether a magnet has a net moment or is an antiferromagnet in 29 of 41, and gave moments to 30 of 43 that have no magnetic order."}, "notes": ["The moments are spins alone, and a site's is that within a sphere whose radius is about 0.4 of its atom's shortest bond.", "r²SCAN leaves the 4f electron of trivalent Ce at the Fermi level, which can make an insulator a metal. A partly filled 4f shell has several states in r²SCAN, and a calculation can end in one that is up to 0.1 eV per atom above the lowest.", "r²SCAN can give a metal moments that are too large, or that the real one lacks, and can choose the wrong order.", "The moment on Ce is the spin alone, without the orbital moment, which opposes the spin and is usually larger."], "caution": "Some of these results are doubtful; see the notes after them.", "structure": {"cell": {"a": 7.578, "c": 4.37}, "sites": [["Ce", "4g", 0.1814, 0.6814, 0], ["In", "2b", 0, 0, 0.5], ["Ge", "4h", 0.3832, 0.8832, 0.5]], "relaxed_in": "r²SCAN", "starting_structure": "a measured one from the Crystallography Open Database"}, "values": {"magnetic_order": "antiferromagnetic", "kind_of_order_is_decided_in_this_method": false, "net_moment_μB_per_formula_unit": 0.0, "site_moments_μB": {"Ce": [0.93, -0.93]}, "list_of_orders": [{"order": "the ground state's order (spins opposed in all of the Ce–Ce pairs at 3.89 Å, half at 3.93 Å and none at 4.37 Å)", "energy_meV_per_magnetic_atom": -3.1}, {"order": "spins opposed in none of the Ce–Ce pairs at 3.89 Å, all at 3.93 Å and none at 4.37 Å", "energy_meV_per_magnetic_atom": -0.5}, {"order": "parallel spins", "energy_meV_per_magnetic_atom": 0}, {"order": "spins opposed in none of the Ce–Ce pairs at 3.89 Å, all at 3.93 Å and all at 4.37 Å", "energy_meV_per_magnetic_atom": 0.4}]}, "ground_state": {"method": "r²SCAN", "program": "dft", "energy_above_hull_meV_per_atom": 0}, "notes_on_the_results": {"notes": ["By their coarse meshes of k-points, the list's energies can be several meV off.", "The magnetic order is undecided, since the lowest states are too close to rank with confidence. One of them has a net moment of 1.9 μB per formula unit, and the values are for another. Spins are opposed in all of the Ce–Ce pairs at 3.89 Å and in half at 3.93 Å.", "This is the lowest state found from 12 collinear starts. The list's distances and energies, per Ce, are from rougher runs with fewer k-points, on the structure relaxed from parallel spins. With the full k-points, and relaxed only where that promised a gain, this state lies 3.4 meV per Ce below parallel spins. Relaxing this order promised next to no gain, so its structure is the one to which the parallel start relaxed. The list leaves out further states, from +0.4 up."]}}